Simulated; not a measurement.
{"formula": "SnS2", "space_group": "P-3m1", "property": "the optical frequencies, with the atoms that move in each", "method": {"name": "lattice dynamics at Γ, starting from the crystal as relaxed in SCAN", "program": "VASP 6.6.1", "run_in": "SCAN", "as_run": ["VASP calculated the vibrations at Γ from displacements in SCAN, for the relaxed crystal."], "in_general": "The harmonic frequencies at the zone centre of the primitive cell are calculated in the ground state's own method and magnetic order, for a metal or an insulator. They leave out the longitudinal shift, anharmonicity and the rest of the zone, so they can't show that a crystal is stable. Against 15 or more crystals' measurements, r²SCAN's and HSE06's highest frequency was typically 2 or 3% off, more if soft. Our DFT code gives the force constants, or VASP the forces on displaced atoms, from which our own scripts take them. The scripts impose the crystal's symmetry and the acoustic sum rule, and find the modes."}, "notes": ["VASP calculated the vibrations at Γ from displacements in SCAN, for the relaxed crystal."], "structure": {"cell": {"a": 3.67, "c": 6.161}, "sites": [["Sn", "1a", 0, 0, 0], ["S", "2d", "1/3", "2/3", 0.2369]], "relaxed_in": "SCAN", "starting_structure": "a measured one from the Crystallography Open Database"}, "values": {"lowest_optical_vibration_at_Γ_in_cm⁻¹": 204, "highest_vibration_at_Γ_without_the_longitudinal_shift_in_cm⁻¹": 343}, "notes_on_the_results": {"notes": ["Optical vibrations at Γ in cm⁻¹, each with the element that has the largest share of its kinetic energy: 204 (×2, 65% S), 205 (×2, 100% S), 313 (100% S), 343 (65% S). In a polar crystal these are the transverse frequencies.", "Each element's frequency in cm⁻¹, if one of its atoms moved in every primitive cell, all in step, with the other atoms held, as a root mean square over sites and directions: Sn 153 and S 228. That leaves out the forces between an atom and its own copies, the nearest 3.7 Å away, so an atom that moved alone could be far faster. The root mean square of all the frequencies at Γ, with the three acoustic ones as zero, is 207 cm⁻¹."]}, "run_times": {"this_calculation": ["VASP, SCAN forces in one displaced cell for Γ phonons, 4 runs (3 atoms, 243 k-points): 30 to 78 s each on 16 vCPUs, summing to 3.0 min."]}}